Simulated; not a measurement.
{"material": "amorphous Sn₅₂In₄₈ oxide", "family": "amorphous oxide semiconductors", "design": {"base": "Sn", "second": "In", "second_percent": 48, "third": null, "third_percent": 0, "fourth": null, "fourth_percent": 0}, "nominal_atomic_percent": {"In": 17.39, "O": 63.77, "Sn": 18.84}, "method": "One cell of this glass, which learned potentials quenched from the melt and DFT then relaxed. One cell's values scatter about the glass's. Springs kept the hot anions from pairing. So fast a quench leaves more disorder than a real glass has, and the composition may really crystallise or unmix. VASP then calculated the cells in r²SCAN+rVV10 at one k-point, without spin. A cell counts as relaxed if no force is over 0.15 eV/Å. A learned potential proposes how the ions follow a strain or a field, and directions in which it slides are pinned. That can leave one cell's modulus a fifth too high. The moduli are Voigt's averages, an upper bound. Neighbours are counted within 1.32 times the cation's usual distance to its three nearest anions, and their means are over the cations. The mean bond length averages each kind of bond's median. The formation energy is from the elements' crystals and molecules, whose runs had their own cutoff and k-meshes, with no correction. The electrons' responses are plain r²SCAN's. The spectrum is of independent electrons on a finer mesh, with the empty bands raised by HSE06's shift. Tauc's line is fitted where α is 30,000 to 200,000 per cm, and no gap is given where it ends well below the cells' lowest transitions. The index is at 633 nm, from ε∞ in a finite field, with that spectrum's dispersion.", "check_against_measurements": {"summary": "Against measurements on dense films and bulk glasses of oxides and oxynitrides, this method's mean error, and its root-mean-square error in a change, were: density 1% low and 5% (45 cases); Young's modulus 18% low and 21% (29 cases); index 1% high and 3% (34 cases); dielectric constant κ 3% low and 37% (76 cases); Tauc gap 13% low and 23% (31 cases, and 1 with no value). Over amorphous materials of all sorts, they were 1% high and 2% for 50 bond lengths, and 1% high and 13% for 53 coordination numbers. No formation energy or thermal conductivity was compared.", "properties": {"density": {"bar": "met", "least_change_taken_as_resolved": "12%"}, "Young's modulus": {"bar": "missed, with an error in a change of 21% (23% among films), against a bar of 11% and 64% for predicting no change", "least_change_taken_as_resolved": "26%"}, "refractive index": {"bar": "missed, with an error in a change of 4.1% among films, against a bar of 3.5% and 19% for predicting no change", "least_change_taken_as_resolved": "7%"}, "dielectric constant κ": {"bar": "missed, with an error in a change of 37% (45% among films), against a bar of 15% and 90% for predicting no change", "least_change_taken_as_resolved": "57%"}, "mean bond length": {"bar": "missed, with an error in a change of 2.7% among films, against a bar of 2% and 22% for predicting no change", "least_change_taken_as_resolved": "4%"}, "mean coordination number": {"bar": "missed, with an error in a change of 13% (15% among films), against a bar of 10% and 69% for predicting no change", "least_change_taken_as_resolved": "17%"}}}, "atoms_in_the_cell": {"In": 18, "O": 65, "Sn": 19}, "density_g_per_cm3": 6.743, "youngs_modulus_gpa": 138.101, "mean_coordination": 5.946, "mean_bond_length_angstrom": 2.118, "formation_energy_ev_per_atom": -1.783, "bulk_modulus_gpa": 122.574, "shear_modulus_gpa": 52.621, "failures": [], "structure_from_the_learned_potential": {"cubic_cell_side_angstrom": 10.985, "positions_angstrom": {"In": [[8.673, 6.977, 4.874], [4.726, 3.363, 1.992], [6.446, 6.732, 2.604], [0.631, 10.247, 5.159], [3.251, 8.233, 3.082], [2.384, 5.74, 1.46], [0.498, 0.588, 2.062], [2.016, 2.946, 10.407], [3.609, 5.695, 8.35], [4.893, 10.617, 0.593], [9.97, 4.683, 2.542], [7.796, 2.165, 1.686], [7.524, 10.106, 3.398], [5.159, 6.703, 10.921], [0.855, 4.118, 7.509], [6.771, 5.47, 7.763], [9.451, 2.263, 8.8], [8.196, 7.685, 10.182]], "O": [[9.429, 0.911, 2.043], [3.681, 7.866, 8.016], [5.999, 5.021, 1.193], [1.349, 8.01, 5.919], [6.41, 2.836, 3.068], [2.355, 6.342, 3.542], [8.412, 0.243, 5.078], [5.538, 5.163, 9.489], [9.284, 8.074, 8.387], [3.653, 1.454, 5.175], [2.582, 10.255, 10.972], [2.138, 5.407, 6.194], [5.287, 1.681, 7.51], [8.858, 9.127, 1.944], [1.934, 10.521, 6.809], [2.804, 9.825, 4.427], [8.35, 1.412, 10.467], [10.003, 7.154, 0.264], [8.177, 5.587, 3.296], [7.716, 5.413, 5.967], [6.077, 2.601, 0.032], [8.972, 3.174, 3.708], [0.454, 4.907, 0.989], [4.465, 10.238, 7.079], [10.905, 3.606, 9.481], [7.963, 0.954, 7.813], [1.9, 2.586, 6.52], [5.838, 10.958, 4.458], [4.605, 8.706, 10.365], [0.168, 1.293, 4.659], [10.385, 0.306, 8.684], [2.541, 4.043, 8.769], [2.154, 1.37, 2.998], [5.562, 10.929, 9.637], [8.749, 3.939, 0.857], [4.864, 5.181, 6.784], [3.025, 6.424, 10.344], [6.983, 0.045, 1.512], [6.523, 7.468, 8.74], [0.437, 9.717, 3.121], [1.123, 8.908, 9.029], [6.99, 9.757, 7.118], [1.7, 7.849, 1.267], [0.516, 4.231, 4.119], [10.146, 9.424, 6.444], [4.525, 9.689, 2.4], [3.12, 3.921, 0.862], [0.437, 6.08, 8.596], [7.226, 8.15, 4.05], [10.065, 3.014, 6.9], [0.788, 1.488, 0.172], [3.437, 3.876, 3.879], [10.525, 6.875, 3.315], [7.381, 2.579, 5.764], [10.785, 10.029, 0.38], [5.638, 5.36, 4.011], [2.423, 1.244, 9.011], [8.067, 9.755, 9.876], [4.12, 7.559, 5.053], [10.283, 6.444, 6.079], [7.486, 3.405, 8.813], [6.855, 7.578, 0.754], [4.442, 1.28, 1.83], [8.45, 5.612, 9.659], [4.286, 6.851, 1.884]], "Sn": [[3.93, 5.514, 5.025], [4.014, 0.332, 3.555], [7.187, 4.114, 4.433], [10.417, 5.409, 10.281], [0.05, 7.798, 7.532], [5.496, 9.16, 8.483], [7.115, 4.341, 10.65], [1.92, 2.665, 4.518], [8.787, 10.642, 0.527], [1.023, 10.922, 9.819], [10.719, 8.34, 1.791], [8.862, 10.035, 7.951], [0.833, 6.174, 4.803], [3.238, 1.112, 7.158], [3.182, 8.88, 6.284], [6.59, 0.675, 6.171], [2.557, 8.362, 10.345], [6.521, 1.634, 9.25], [9.387, 2.026, 5.284]]}}, "structure_relaxed_by_dft": {"cubic_cell_side_angstrom": 10.971, "positions_angstrom": {"In": [[8.66, 6.987, 4.903], [4.717, 3.368, 2.003], [6.44, 6.734, 2.609], [0.617, 10.242, 5.152], [3.247, 8.227, 3.068], [2.374, 5.721, 1.466], [0.502, 0.593, 2.047], [2.025, 2.932, 10.384], [3.597, 5.692, 8.336], [4.9, 10.613, 0.592], [9.95, 4.689, 2.544], [7.787, 2.164, 1.686], [7.498, 10.088, 3.392], [5.148, 6.693, 10.907], [0.853, 4.116, 7.504], [6.763, 5.452, 7.756], [9.445, 2.255, 8.787], [8.186, 7.678, 10.17]], "O": [[9.424, 0.916, 2.034], [3.707, 7.858, 7.973], [5.999, 5.015, 1.198], [1.354, 7.994, 5.913], [6.405, 2.834, 3.068], [2.352, 6.341, 3.543], [8.403, 0.233, 5.071], [5.521, 5.152, 9.476], [9.281, 8.058, 8.383], [3.658, 1.461, 5.167], [2.572, 10.247, 0.013], [2.139, 5.405, 6.199], [5.277, 1.69, 7.505], [8.834, 9.114, 1.946], [1.928, 10.51, 6.798], [2.797, 9.82, 4.41], [8.34, 1.414, 10.445], [9.998, 7.148, 0.265], [8.171, 5.597, 3.307], [7.713, 5.405, 5.967], [6.056, 2.594, 0.024], [8.963, 3.168, 3.698], [0.446, 4.901, 1.0], [4.465, 10.238, 7.055], [10.893, 3.599, 9.47], [7.953, 0.95, 7.793], [1.889, 2.578, 6.516], [5.826, 10.947, 4.445], [4.589, 8.696, 10.349], [0.165, 1.299, 4.649], [10.375, 0.293, 8.656], [2.557, 4.019, 8.747], [2.152, 1.374, 2.989], [5.562, 10.909, 9.618], [8.744, 3.942, 0.851], [4.864, 5.166, 6.773], [3.004, 6.413, 10.327], [6.973, 0.051, 1.506], [6.519, 7.452, 8.721], [0.433, 9.712, 3.115], [1.147, 8.888, 9.015], [6.97, 9.73, 7.103], [1.691, 7.838, 1.279], [0.516, 4.231, 4.112], [10.118, 9.388, 6.417], [4.54, 9.669, 2.392], [3.111, 3.907, 0.863], [0.451, 6.074, 8.611], [7.207, 8.142, 4.072], [10.048, 3.01, 6.888], [0.779, 1.486, 0.157], [3.425, 3.875, 3.875], [10.508, 6.879, 3.326], [7.355, 2.576, 5.751], [10.766, 10.007, 0.369], [5.628, 5.343, 3.999], [2.444, 1.221, 9.007], [8.053, 9.748, 9.855], [4.129, 7.555, 5.038], [10.275, 6.417, 6.095], [7.479, 3.407, 8.791], [6.847, 7.57, 0.754], [4.443, 1.286, 1.824], [8.441, 5.601, 9.648], [4.277, 6.832, 1.881]], "Sn": [[3.927, 5.513, 5.021], [4.005, 0.335, 3.542], [7.18, 4.113, 4.431], [10.396, 5.393, 10.278], [0.063, 7.78, 7.532], [5.481, 9.139, 8.467], [7.1, 4.335, 10.638], [1.911, 2.663, 4.515], [8.775, 10.631, 0.52], [1.026, 10.904, 9.796], [10.695, 8.331, 1.798], [8.843, 10.012, 7.925], [0.83, 6.17, 4.804], [3.236, 1.111, 7.147], [3.186, 8.878, 6.259], [6.57, 0.672, 6.161], [2.547, 8.352, 10.369], [6.511, 1.638, 9.229], [9.366, 2.02, 5.279]]}}, "run_times": ["melt and quench on the learned potential PET-MAD-S 1.6 (with VASP's single points, to correct its pressure), 5 runs (102 atoms): 2,752 to 5,753 s each on 16 vCPUs (AMD EPYC, Intel Xeon).", "r²SCAN+rVV10 relaxation in VASP, 6 runs (97 to 102 atoms): 732 to 2,543 s each on 16 vCPUs (AMD EPYC, Intel Xeon).", "r²SCAN response to a field in VASP, 4 runs (97 to 102 atoms): 1,375 to 3,496 s each on 16 vCPUs (AMD EPYC, Intel Xeon).", "r²SCAN+rVV10 force constants in VASP, 4 runs (97 to 102 atoms): 1,013 to 1,271 s each on 16 vCPUs (AMD EPYC).", "r²SCAN+rVV10 elastic constants in VASP, 6 runs (97 to 102 atoms): 1,346 to 2,255 s each on 16 vCPUs (AMD EPYC, Intel Xeon).", "HSE06 levels in VASP, 4 runs (97 to 102 atoms): 249 to 421 s each on 16 vCPUs (AMD EPYC, Intel Xeon).", "r²SCAN optical spectrum in VASP, 4 runs (97 to 102 atoms): 1,239 to 2,170 s each on 16 vCPUs (AMD EPYC, Intel Xeon).", "melt and quench on the learned potential PET-MAD-S 1.6 (97 atoms): 3,631 s on 16 vCPUs (Intel Xeon)."]}